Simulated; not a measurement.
{"formula": "C4H14CaN2O7", "space_group": "P-1", "property": "electric field gradients and quadrupole couplings", "method": {"name": "r²SCAN+rVV10", "program": "dft", "known_error": "In our tests on 74 crystals, 83 quadrupole couplings of various elements lay typically 10% from the measured ones, and within 25% four times in five, though small ones can be far off."}, "notes": ["The gradients are for atoms at rest. Vzz is the tensor's principal value of largest size. A coupling is the size of eQVzz/h, for the isotope's tabulated quadrupole moment Q (Stone, IAEA, INDC(NDS)-0833, 2021). A site's number counts its element's sites in the structure's order.", "Our tests had no ²H, and no ¹⁴N in a molecule. Where water or a CH₃, NH₃ or NH₄ group turns, a measured coupling is an average, and can be far smaller.", "The remaining notes are on the crystal's structure and ground state.", "The gap in r²SCAN+rVV10 is typically 20 to 30% too narrow, by our tests."], "caution": "Some of these results are doubtful; see the notes after them.", "values": {"sites": {"Ca": {"Vzz_1e21_V_per_m2": 1.9, "asymmetry": 0.02, "isotope": "43Ca", "quadrupole_coupling_size_MHz": 1.88, "highest_NQR_line_MHz": 0.402}, "C1": {"Vzz_1e21_V_per_m2": 4.09, "asymmetry": 0.34}, "C2": {"Vzz_1e21_V_per_m2": 1.96, "asymmetry": 0.2}, "C3": {"Vzz_1e21_V_per_m2": 1.89, "asymmetry": 0.15}, "C4": {"Vzz_1e21_V_per_m2": 4.0, "asymmetry": 0.31}, "O1": {"Vzz_1e21_V_per_m2": -11.1, "asymmetry": 0.74, "isotope": "17O", "quadrupole_coupling_size_MHz": 6.86, "highest_NQR_line_MHz": 1.89}, "O2": {"Vzz_1e21_V_per_m2": -11.5, "asymmetry": 0.88, "isotope": "17O", "quadrupole_coupling_size_MHz": 7.15, "highest_NQR_line_MHz": 1.93}, "O3": {"Vzz_1e21_V_per_m2": -12.4, "asymmetry": 0.55, "isotope": "17O", "quadrupole_coupling_size_MHz": 7.67, "highest_NQR_line_MHz": 2.19}, "O4": {"Vzz_1e21_V_per_m2": -11.0, "asymmetry": 0.9, "isotope": "17O", "quadrupole_coupling_size_MHz": 6.82, "highest_NQR_line_MHz": 1.83}, "O5": {"Vzz_1e21_V_per_m2": -10.8, "asymmetry": 0.94, "isotope": "17O", "quadrupole_coupling_size_MHz": 6.69, "highest_NQR_line_MHz": 1.79}, "O6": {"Vzz_1e21_V_per_m2": -12.2, "asymmetry": 0.57, "isotope": "17O", "quadrupole_coupling_size_MHz": 7.54, "highest_NQR_line_MHz": 2.14}, "O7": {"Vzz_1e21_V_per_m2": -12.1, "asymmetry": 0.65, "isotope": "17O", "quadrupole_coupling_size_MHz": 7.52, "highest_NQR_line_MHz": 2.11}, "N1": {"Vzz_1e21_V_per_m2": -8.85, "asymmetry": 0.37, "Vzz_axis": "at 72° to the line to its nearest atom, an H", "isotope": "14N", "quadrupole_coupling_size_MHz": 4.38, "highest_NQR_line_MHz": 3.69}, "N2": {"Vzz_1e21_V_per_m2": -8.72, "asymmetry": 0.29, "Vzz_axis": "at 63° to the line to its nearest atom, an H", "isotope": "14N", "quadrupole_coupling_size_MHz": 4.31, "highest_NQR_line_MHz": 3.54}, "H1": {"Vzz_1e21_V_per_m2": 2.69, "asymmetry": 0.06, "isotope": "2H", "quadrupole_coupling_size_MHz": 0.186, "highest_NQR_line_MHz": 0.142}, "H2": {"Vzz_1e21_V_per_m2": 2.64, "asymmetry": 0.06, "isotope": "2H", "quadrupole_coupling_size_MHz": 0.183, "highest_NQR_line_MHz": 0.14}, "H3": {"Vzz_1e21_V_per_m2": 3.69, "asymmetry": 0.11, "isotope": "2H", "quadrupole_coupling_size_MHz": 0.255, "highest_NQR_line_MHz": 0.199}, "H4": {"Vzz_1e21_V_per_m2": 3.3, "asymmetry": 0.09, "isotope": "2H", "quadrupole_coupling_size_MHz": 0.228, "highest_NQR_line_MHz": 0.176}, "H5": {"Vzz_1e21_V_per_m2": 2.94, "asymmetry": 0.17, "isotope": "2H", "quadrupole_coupling_size_MHz": 0.203, "highest_NQR_line_MHz": 0.161}, "H6": {"Vzz_1e21_V_per_m2": 2.75, "asymmetry": 0.06, "isotope": "2H", "quadrupole_coupling_size_MHz": 0.19, "highest_NQR_line_MHz": 0.145}, "H7": {"Vzz_1e21_V_per_m2": 2.67, "asymmetry": 0.05, "isotope": "2H", "quadrupole_coupling_size_MHz": 0.185, "highest_NQR_line_MHz": 0.141}, "H8": {"Vzz_1e21_V_per_m2": 2.89, "asymmetry": 0.11, "isotope": "2H", "quadrupole_coupling_size_MHz": 0.2, "highest_NQR_line_MHz": 0.155}, "H9": {"Vzz_1e21_V_per_m2": 2.68, "asymmetry": 0.12, "isotope": "2H", "quadrupole_coupling_size_MHz": 0.186, "highest_NQR_line_MHz": 0.145}, "H10": {"Vzz_1e21_V_per_m2": 2.77, "asymmetry": 0.13, "isotope": "2H", "quadrupole_coupling_size_MHz": 0.191, "highest_NQR_line_MHz": 0.15}, "H11": {"Vzz_1e21_V_per_m2": 3.69, "asymmetry": 0.12, "isotope": "2H", "quadrupole_coupling_size_MHz": 0.255, "highest_NQR_line_MHz": 0.199}, "H12": {"Vzz_1e21_V_per_m2": 3.08, "asymmetry": 0.1, "isotope": "2H", "quadrupole_coupling_size_MHz": 0.213, "highest_NQR_line_MHz": 0.165}, "H13": {"Vzz_1e21_V_per_m2": 3.44, "asymmetry": 0.09, "isotope": "2H", "quadrupole_coupling_size_MHz": 0.238, "highest_NQR_line_MHz": 0.184}, "H14": {"Vzz_1e21_V_per_m2": 3.02, "asymmetry": 0.1, "isotope": "2H", "quadrupole_coupling_size_MHz": 0.209, "highest_NQR_line_MHz": 0.162}}}, "structure": {"cell": {"a": 5.936, "b": 9.491, "c": 9.144, "alpha": 82.14, "beta": 88.54, "gamma": 76.95}, "sites": [["Ca", "2i", 0.2181, 0.1137, 0.3866], ["C", "2i", 0.1108, 0.8863, 0.8977], ["C", "2i", 0.0331, 0.2186, 0.0327], ["C", "2i", 0.1628, 0.4727, 0.2847], ["C", "2i", 0.4211, 0.4066, 0.3055], ["O", "2i", 0.0628, 0.9438, 0.7657], ["O", "2i", 0.1526, 0.8622, 0.4708], ["O", "2i", 0.2705, 0.9088, 0.9717], ["O", "2i", 0.4006, 0.7708, 0.2349], ["O", "2i", 0.3936, 0.056, 0.6354], ["O", "2i", 0.4412, 0.5176, 0.7484], ["O", "2i", 0.4782, 0.2792, 0.3747], ["N", "2i", -0.0237, 0.619, 0.6334], ["N", "2i", 0.2566, 0.1893, 0.1072], ["H", "2i", -0.0656, 0.3282, 0.048], ["H", "2i", 0.1296, 0.5854, 0.3099], ["H", "2i", -0.0268, 0.6097, 0.5242], ["H", "2i", 0.2033, 0.824, 0.3778], ["H", "2i", 0.1455, 0.5869, 0.668], ["H", "2i", 0.124, 0.4823, 0.1669], ["H", "2i", 0.0449, 0.2127, 0.9138], ["H", "2i", 0.2758, 0.8063, 0.5413], ["H", "2i", 0.2753, 0.0154, 0.6968], ["H", "2i", 0.3451, 0.8172, 0.134], ["H", "2i", 0.3406, 0.2698, 0.0731], ["H", "2i", 0.4379, 0.1302, 0.6879], ["H", "2i", 0.3595, 0.0992, 0.0721], ["H", "2i", 0.4601, 0.665, 0.2324]], "relaxed_in": "r²SCAN+rVV10", "starting_structure": "a measured one from the Crystallography Open Database"}, "ground_state": {"method": "r²SCAN+rVV10", "program": "dft", "energy_above_hull_meV_per_atom": 76, "magnetic_order": "none"}, "notes_on_the_results": {"notes": ["By Löwdin's projections, N1's p orbital along the axis of Vzz holds 1.72 electrons, and the two across it 1.26 each on average; N2's p orbital along the axis of Vzz holds 1.71 electrons, and the two across it 1.25 each on average. These counts move charge from anions to cations, so they compare only between sites with like neighbours, and to about 0.03 electron. In our tests such counts followed large changes of a gradient, but not always those of about 10%.", "Where the asymmetry is near 1, Vzz's sign and axis say little.", "The remaining notes are on the crystal's structure and ground state.", "The crystal's relaxation moved far from the starting structure."]}, "run_times": {"this_property": ["r²SCAN+rVV10 single point with electric field gradients (56 atoms, 84 k-points): 24 s on 16 vCPUs (AMD EPYC).", "r²SCAN+rVV10 single point (56 atoms, 84 k-points): 35 s on 16 vCPUs (AMD EPYC).", "Together these used 16 vCPU-minutes."]}}